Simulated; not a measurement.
{"formula": "Rb2BiMg3F12", "space_group": "R-3m", "property": "effective masses", "method": {"name": "r²SCAN without spin–orbit coupling or phonons, as the bare bands' conductivity masses, averaged over each edge's carriers at 300 K", "program": "The DFT code and BoltzTraP2 26.3.1"}, "notes": ["A carrier's mass is the harmonic mean over directions.", "The distance to the next band is the least at one k-point, among the states within 0.1 eV of the edge.", "The moments are held in their order, which a real crystal may have lost at 300 K. Another order, even of nearly the same energy, can halve or double a heavy mass.", "Values are capped at 50 mₑ. A heavier mass is only rough, and the interpolation's noise can make it far too light.", "The remaining notes are on the crystal's structure and ground state.", "r²SCAN can choose the wrong magnetic order, or give one to a crystal that really has none."], "caution": "Some of these results are doubtful; see the notes after them.", "structure": {"cell": {"a": 7.328, "c": 18.755}, "sites": [["Rb", "6c", 0, 0, 0.4063], ["Bi", "3a", 0, 0, 0], ["Mg", "9d", 0.5, 0, 0.5], ["F", "18h", 0.1288, 0.8712, 0.1749], ["F", "18h", 0.1463, 0.8537, 0.9429]], "relaxed_in": "r²SCAN", "starting_structure": "a calculated one from the Alexandria database"}, "values": {"electron_mass_mₑ": "over 50", "electron_masses_by_direction_mₑ": {"in the ab plane": 36, "along c": "over 50"}, "electron_density_of_states_mass_mₑ": 11, "effective_density_of_conduction_states_at_300_K_per_cm3": 9.7e+20, "distance_to_the_next_conduction_band_of_its_spin_eV": "over 5", "hole_mass_mₑ": "over 50", "hole_masses_by_direction_mₑ": {"in the ab plane": "over 50", "along c": "over 50"}, "hole_density_of_states_mass_mₑ": 23, "effective_density_of_valence_states_at_300_K_per_cm3": 2.8e+21, "distance_to_the_next_valence_band_of_its_spin_eV": 0.65}, "ground_state": {"method": "r²SCAN", "program": "dft", "energy_above_hull_meV_per_atom": 82, "magnetic_order": "antiferromagnetic", "kind_of_order_is_decided_in_this_method": false}, "notes_on_the_results": {"notes": ["Electrons: 35.6 mₑ in the ab plane and 1200 along c, with a harmonic mean of 53. Their density-of-states mass, with all bands and valleys, is 11.5 mₑ. At the edge's own wavevector, the next band of its spin lies 5.10 eV higher. Among the states within 0.1 eV of the edge, that vertical distance falls to about 5.06 eV.", "Holes: 170 mₑ in the ab plane and 540 along c, with a harmonic mean of 220. Their density-of-states mass, with all bands and valleys, is 23.0 mₑ. At the edge's own wavevector, the next band of its spin lies 0.74 eV lower. Among the states within 0.1 eV of the edge, that vertical distance falls to about 0.65 eV.", "The gap of these bands, 0.66 eV, is well under HSE06's, 1.56, so their edges may be other states than the real ones, or have other shapes.", "The magnetic cell is twice as large as the crystal's primitive cell. That folds the bands, so the next band can be the same one, brought from another wavevector.", "The remaining notes are on the crystal's structure and ground state.", "The magnetic order is undecided, since the lowest states are too close to rank with confidence. Each spin is spread over several atoms or lies between them. The spin density's absolute value adds up to 1.12 μB per formula unit, and the moments within atomic spheres, without their signs, to 0.89. The state that counts as parallel spins has a net moment of 1.00 μB per formula unit.", "The ground state's band edges weren't searched for again with spin–orbit coupling, so its gap with that may be too wide.", "Where a spin is spread over several atoms, as here, the gap in r²SCAN was typically about half of HSE06's in our tests.", "By the formula's charges, its Bi has a partly filled s shell, so in the real crystal those ions may split into two valences, and have no moments. In our tests the lowest forms of BaBiO₃, SrBiO₃ and BiO₂ had two Bi sites and no moments."], "on_the_method": {"known_error": "We have no test on magnets or on bands as narrow as its electrons' and holes', whose masses depend strongly on the functional, and whose real carriers often hop as small polarons."}}, "run_times": {"this_property": ["r²SCAN single point with band energies, 3 runs (36 atoms, 64 k-points, spin-polarised): from 32 s (bands at 1 k-point) to 1.7 min (bands at 40 k-points) on 4 vCPUs (Intel Xeon), summing to 3.5 min.", "r²SCAN single point with band energies, 2 runs (36 atoms, 64 k-points, bands at 320 k-points, spin-polarised): 3.1 to 9.9 min each on 16 vCPUs (Intel Xeon).", "BoltzTraP2, band interpolation and Boltzmann transport (36 atoms, 4 bands, 16 irreducible k-points): 3 s on 4 vCPUs (AMD EPYC).", "Together these used 3.7 vCPU-hours."]}}